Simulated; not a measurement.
{"formula": "Sc4Sn2CN", "space_group": "P-3m1", "property": "orbital make-up of the electronic states", "method": {"name": "r²SCAN, with Löwdin's projections of the states", "program": "our DFT code", "known_error": "In our tests on 61 crystals, our DFT code and VASP agreed within 0.05 eV on a centre and 1 point on a share nine times in ten, but another choice of orbitals often changes a share by 10 to 60% of itself, and typically moves a centre by 0.1 eV, or by 0.3 for an early metal's d and 0.7 for a metal's p."}, "notes": ["Our DFT code projects the states on free atoms' orbitals, made orthogonal by Löwdin's method, and our own script averages over energy, so counts and shares are approximate.", "A shell's centre is the mean energy of the middle 80% of its filled states, over all its element's atoms, and its marks are the means around their 10% and 90% points. Its count includes its share of the bonds, so a formally empty shell has one too.", "What a shell has below the lowest energy that is counted, as in the 2s bands of N, O and F, is left out, so its count can be short.", "Energies are from the Fermi level, and states are counted down to −12 eV, or −17 for Sn 5s. A shell may have gaps between its marks, so its centre is a mean and needn't be a level. Weight in a distant band can pull a mark far out, and the centre too.", "Densities of states are of both spins, and are converged to about 5%, except beside narrow peaks and in dips. Those at the Fermi level are averaged over about 0.1 eV, so beside a steep edge they take in its tail.", "The rest of the states lies in shells that aren't named, such as most elements' outer s, or in no orbital, as between the atoms. Most metals' empty p shells aren't projected on, so their neighbours' counts and shares take in part of that weight.", "The d shell of Sc is wide enough to take in part of the neighbours' states, so its weight in the filled states and at the Fermi level can be too high.", "These states are calculated without spin–orbit coupling, which would split Sn 5p."], "values": {"filled_shells": {"Sc 3d": {"electrons_per_atom": 1.7, "centre_eV": -2.43, "lower_mark_eV": -6.3, "upper_mark_eV": -0.4}, "Sn 5s": {"electrons_per_atom": 1.5, "centre_eV": -7.27, "lower_mark_eV": -9.7, "upper_mark_eV": -3.3}, "Sn 5p": {"electrons_per_atom": 2.9, "centre_eV": -2.64, "lower_mark_eV": -6.7, "upper_mark_eV": -1.0}, "C 2p": {"electrons_per_atom": 3.5, "centre_eV": -2.22, "lower_mark_eV": -3.5, "upper_mark_eV": -1.5}, "N 2p": {"electrons_per_atom": 4.2, "centre_eV": -4.22, "lower_mark_eV": -5.1, "upper_mark_eV": -3.5}}, "states_at_the_fermi_level_per_eV_per_atom": 0.4, "mean_states_per_eV_per_atom_in_ranges_from_the_fermi_level": {"−1.5 to 0 eV": 0.35, "−0.3 to 0 eV": 0.29, "0 to 0.3 eV": 0.35, "0 to 1.5 eV": 0.42}, "shares_at_the_fermi_level_percent": {"Sc 3d": 79, "Sn 5p": 14, "Sn 5s": 1, "N 2p": 1, "C 2p": 1, "the rest": 4}, "states_at_the_fermi_level_per_eV_per_atom_of_its_element": {"Sc 3d": 0.63, "Sn 5s": 0.022, "Sn 5p": 0.22, "C 2p": 0.018, "N 2p": 0.021}}, "structure": {"cell": {"a": 3.337, "c": 14.579}, "sites": [["Sc", "2d", "1/3", "2/3", 0.0831], ["Sc", "2d", "1/3", "2/3", 0.4191], ["Sn", "2d", "1/3", "2/3", 0.7461], ["C", "1a", 0, 0, 0], ["N", "1b", 0, 0, 0.5]], "relaxed_in": "r²SCAN", "starting_structure": "a calculated one from the Open Quantum Materials Database"}, "ground_state": {"method": "r²SCAN", "program": "our DFT code", "energy_above_hull_meV_per_atom": 19, "magnetic_order": "none"}, "notes_on_the_results": {"notes": ["Within 1.5 eV of the Fermi level the density of states, per eV and atom and averaged over about 0.1 eV, is highest (1.60) at the lower end of that range. Within 1.5 eV of the Fermi level it is lowest (0.14) at −0.95 eV."]}, "run_times": {"this_property": ["Our DFT code, r²SCAN single point with density of states (8 atoms, 432 k-points, 2,645-point k-mesh for the density of states): 14 s on 16 vCPUs (AMD EPYC)."]}}